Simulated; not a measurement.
{"formula": "BaGeS3", "space_group": "C2/m", "property": "effective masses", "method": {"name": "r²SCAN+rVV10 without spin–orbit coupling or phonons, as the bare bands' conductivity masses, averaged over each edge's carriers at 300 K", "program": "The DFT code and BoltzTraP2 26.3.1", "known_error": "In our tests against HSE06 with spin–orbit coupling, r²SCAN's mean masses were 8% off for the electrons of 12 semiconductors and 13% off for the holes of nine, which were mostly too light."}, "notes": ["A carrier's mass is the harmonic mean over directions.", "The distance to the next band is the least at one k-point, among the states within 0.1 eV of the edge.", "Coordinates of k are in the reciprocal axes of the conventional cell.", "The remaining notes are on the crystal's structure and ground state.", "The gap in r²SCAN+rVV10 is typically 20 to 30% too narrow, by our tests."], "caution": "Some of these results are doubtful; see the notes after them.", "values": {"electron_mass_mₑ": 1.1, "electron_masses_by_direction_mₑ": {"at 7° from [10−1]": 0.7, "at 31° from the normal to the ab plane": 1.3, "along b": 1.5}, "electron_density_of_states_mass_mₑ": 1.2, "effective_density_of_conduction_states_at_300_K_per_cm3": 3.1e+19, "conduction_bottom_at": "Γ", "distance_to_the_next_conduction_band_eV": 0.34, "hole_mass_mₑ": 1.4, "hole_masses_by_direction_mₑ": {"at 19° from [10−1]": 0.6, "at 23° from [101]": 3.9, "along b": 4.5}, "hole_density_of_states_mass_mₑ": 6.6, "effective_density_of_valence_states_at_300_K_per_cm3": 4.2e+20, "valence_top_at": "zone-boundary point k = (0, 0, 0.5)", "distance_to_the_next_valence_band_eV": 0.12}, "structure": {"cell": {"a": 11.214, "b": 9.239, "c": 4.985, "beta": 91.5}, "sites": [["Ba", "4i", 0.1913, 0, 0.7438], ["Ge", "4g", 0, 0.332, 0], ["S", "4i", 0.3947, 0, 0.2275], ["S", "8j", 0.1254, 0.2073, 0.2398]], "relaxed_in": "r²SCAN+rVV10", "starting_structure": "a calculated one from the Alexandria database"}, "ground_state": {"method": "r²SCAN+rVV10", "program": "dft", "energy_above_hull_meV_per_atom": 30, "magnetic_order": "none"}, "notes_on_the_results": {"notes": ["HSE06 puts the valence top near k = (0.47, 0, 0.26), so the holes' masses may differ from these.", "The remaining notes are on the crystal's structure and ground state.", "The crystal lies 30 meV per atom above another structure of this formula, one from the Materials Project in space group P2_1/c."]}, "run_times": {"this_property": ["r²SCAN+rVV10 single point with band energies, 5 runs (10 atoms, 40 k-points): from 9 s (bands at 66 k-points) to 27 s (bands at 320 k-points) on 16 vCPUs, summing to 94 s.", "r²SCAN+rVV10 single point with band energies, 2 runs (10 atoms, 40 k-points): 7 s (bands at 1 k-point) and 9 s (bands at 16 k-points) on 4 vCPUs (Intel Xeon).", "BoltzTraP2, band interpolation and Boltzmann transport (10 atoms, 6 bands, 597 irreducible k-points): 28 s on 4 vCPUs (Intel Xeon).", "Together these used 28 vCPU-minutes."]}}